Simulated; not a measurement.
{"formula": "K2PdO3", "space_group": "P6_3/mcm", "property": "spin–orbit splittings at the band edges", "method": {"name": "r²SCAN with spin–orbit coupling", "program": "dft", "known_error": "In our tests on 11 semiconductors with no atom heavier than tellurium, r²SCAN's split-off energies were typically 5% under the measured ones (in Carrier and Wei, arXiv:cond-mat/0403409), while its gaps are usually too narrow, and its spin splittings have had only one test against measurement (Sakano et al., arXiv:1205.3005)."}, "notes": ["The bands, and so the gap, were made self-consistent with spin–orbit coupling, with no atom moved.", "The crystal has an inversion, which with time reversal keeps every level twofold, so no band's spins are split.", "The remaining notes are on the crystal's structure and ground state.", "In our tests on compounds of Rh, Ir, Pd, Pt or Au with oxygen or a halogen, the gap in r²SCAN was typically 30 to 50% narrower than HSE06's, which may itself be too wide."], "values": {"r²SCAN_gap_without_the_coupling_eV": 1.92, "r²SCAN_gap_with_the_coupling_eV": 1.9, "valence_top_at": "M", "conduction_bottom_at": "L", "valence_spin_splitting_meV": 0, "valence_spin_splitting_coefficient_α_eV_Å": 0, "conduction_spin_splitting_meV": 0, "conduction_spin_splitting_coefficient_α_eV_Å": 0}, "structure": {"cell": {"a": 5.974, "c": 5.663}, "sites": [["K", "4d", "1/3", "2/3", 0], ["Pd", "2b", 0, 0, 0], ["O", "6g", 0.2474, 0, 0.25]], "relaxed_in": "r²SCAN", "starting_structure": "a calculated one from the Alexandria database"}, "ground_state": {"method": "r²SCAN", "program": "dft", "energy_above_hull_meV_per_atom": 0, "magnetic_order": "none"}, "notes_on_the_results": {"notes": ["Without the coupling, neither edge is a threefold level that lies clear of the other bands, so no split-off energy is given."]}, "run_times": {"this_property": ["r²SCAN+SOC single point with band energies (12 atoms, 4×4×4 k-mesh, with a search for the band edges over many further k-points): 6 s on 16 vCPUs (AMD EPYC)."]}}